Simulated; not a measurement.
{"step": "H2* → 2 H*", "covered_by": "Cl*, 16 in the cell, or 11.4 a nm²", "face": "Al₃Ti(110)", "about": "Part of a network of reactions for the thermal atomic layer deposition of Al3Ti on itself. The slab was cut from the crystal at rev-vdW-DF2's lattice (a = 3.833, c = 8.610 Å), and is 8.1 Å thick, with its lowest 57% of atoms held and Al outermost. In rev-vdW-DF2 it had the lowest surface energy of 23 endings of 9 low-index faces that aren't polar, each in its smallest cell, at chemical potentials midway between those of the film's equilibria with its two neighbouring solids. In rev-vdW-DF2's tests of this slab with Cl, CO and an adatom, a finer k-mesh than the energies' moved an energy of adsorption by up to 0.03 eV (1.9%), a wider cell (where the site was the same) by 0.007 eV (0.5%), and more held layers by 0.07 eV (4.5%), where the percentages are of those energies' mean size.", "method": "Plane-wave PAW DFT in our DFT code. rev-vdW-DF2 made the structures and vibrations, from starts that learned potentials proposed, and r²SCAN+rVV10, optB88-vdW and RPBE are single points on those structures. optB88-vdW is close kin to rev-vdW-DF2, so their agreement shows little. RPBE has no dispersion, so it binds large fragments too weakly, to the slab and to each other. A star marks what is adsorbed. Energies are electronic, with no zero-point energy unless they say so. PET-MAD ran with D3 dispersion. The slab is Al66Ti18, with its lowest 48 atoms held, in a cell of 1.40 nm² by 25 Å, with a dipole correction. Its k-mesh is 2×2 shifted for structures and 3×3 shifted for energies, which are extrapolated from a Gaussian smearing of 0.2 eV. Each energy had a search for lower electronic states. rev-vdW-DF2's also tested for a magnet, and the other methods have spin only where it found one. In a bond or a structure the slab's atoms are marked (s) and the layer's (l), and z is from the slab's highest atom under the layer alone. Atoms count as bonded within 1.22 times the sum of their covalent radii plus 0.1 Å, and hollows of different stacking aren't told apart. Wavenumbers are with the slab held still, so by the reduced mass the stretch of a bond to one of its atoms is too low, by up to about half where that atom is much the lighter. The layer is held still too, so the stretch of a heavy atom's bond to one of its light atoms can be several times too low. The layer's copies are spectators, and whatever the equation names is added to them. Every structure has that same count, which stay whole on the slab but are arranged anew, and its energy is taken against the layer alone, as its own search arranged it, which needn't be the lowest way. What is added can squeeze the spectators into the rest of a small cell, which can cost more than on a wide face at this coverage. Only a metal atom that is added, bare or in a complex, may bond to spectators, and not if one of its ligands is their like. Any other bond to one counts as another species, and so as another step. Whether such a layer would form, or last at a process's temperature, isn't tested here. Each reactant and product is at its lowest found, in a cell of its own with the whole layer. But H2* was sought by landing the free molecule, so a lower form may lie behind a barrier. A path may pass through such a form, and the values still count from the given one.", "the_layer_alone_in_rev-vdW-DF2": {"copies_by_their_bonds": {"Cl to 2 Al": 8, "Cl to 1 Al": 3, "Cl to 2 Al and 1 Ti": 3, "Cl to 3 Al and 1 Ti": 2}, "it_rebuilds_the_face": "It moves atoms of the slab by up to about 1.7 Å."}, "search": "The learned potential PET-MAD began 18 scans and 40 guesses with the bonds half made, tried tops in 160 further arrangements of the spectators, and refined the lowest. Another search began from a low pose of H2* that DFT had relaxed. DFT tried only the lowest few paths, and a lower one may exist. Moves between sites, of the spectators too, are taken to be faster than the step.", "known_errors": ["Against 15 barriers of small molecules on Ru, Rh, Ir and NiAl, derived from measurements (three are those of functionals that match molecular beams, one of them RPBE), the mean absolute error was 0.41 eV (46% of the mean size) in rev-vdW-DF2, 0.50 (55%) in r²SCAN+rVV10, 0.35 (39%) in optB88-vdW and 0.16 (18%) in RPBE. On average rev-vdW-DF2 put the 7 from the gas 0.56 eV (77%) too low, the 5 splittings on the surface 0.29 eV (31%) too low and the 3 recombinations 0.28 eV (22%) too high. In rev-vdW-DF2, 29 differences between them of over 0.2 eV (0.87 on average) were 58% off, and 86% had the right sign. So rev-vdW-DF2 missed our pass mark (0.2 eV and 25%, with differences under 50% off and 85% right in sign). RPBE met it. Trends between faces are barely tested. No measured case had a halogen, a precursor or a large ligand, or was on Mo or a silicide.", "That check is of clean faces. Among spectators only two values were checked, water's binding among O on Ru and CO's barrier to burning among O on Rh (with 0.44 of a layer, against the measured 0.5), and the mean absolute error was 0.18 eV (20% of the mean size) in rev-vdW-DF2, 0.33 (37%) in r²SCAN+rVV10, 0.18 (21%) in optB88-vdW and 0.27 (30%) in RPBE. These are too few for a pass.", "A lower arrangement may exist. A fragment that is no step's reactant has seldom had such a start.", "Of 161 random states and tops on covered faces, a search twice as long from another seed found one lower by over 0.1 eV for 29 (18%), by 1.12 eV at most, and only a higher one for 25. It found one for 1 of the 2 that had none.", "In 14 random cases with no spin in the narrower cells, VASP's r²SCAN+rVV10 gave the saddles' heights over their two ends within 0.008 eV of this program's on average (1.0% of their mean size), and 0.04 eV at worst."], "outcome": "The top is a saddle that was converged on DFT's forces, with a negative curvature along its mode. DFT relaxations from its two sides gave the structures before and after it. Those could stop at 0.05 eV/Å, so either may be a shelf and no true minimum.", "top_above_the_reactants_eV": {"covered": {"rev-vdW-DF2": 0.76, "r²SCAN+rVV10": 0.7, "optB88-vdW": 0.87, "RPBE": 1.03, "range": "0.33 eV, 39% of their mean size (0.17 eV without RPBE)"}, "clean": {"rev-vdW-DF2": 0.45, "r²SCAN+rVV10": 0.46, "optB88-vdW": 0.47, "RPBE": 0.55}}, "top_above_the_free_molecule_eV": {"covered": {"rev-vdW-DF2": 0.69, "r²SCAN+rVV10": 0.65, "optB88-vdW": 0.77, "RPBE": 1.05, "range": "0.40 eV, 51% of their mean size (0.12 eV without RPBE)", "signs": "agree"}, "clean": {"rev-vdW-DF2": 0.4, "r²SCAN+rVV10": 0.41, "optB88-vdW": 0.41, "RPBE": 0.56}}, "top_above_the_products_eV": {"covered": {"rev-vdW-DF2": 1.25, "r²SCAN+rVV10": 1.38, "optB88-vdW": 1.37, "RPBE": 1.29, "range": "0.13 eV, 10% of their mean size (0.13 eV without RPBE)"}, "clean": {"rev-vdW-DF2": 0.7, "r²SCAN+rVV10": 0.78, "optB88-vdW": 0.68, "RPBE": 0.54}}, "reaction_energy_eV": {"covered": {"rev-vdW-DF2": -0.49, "r²SCAN+rVV10": -0.68, "optB88-vdW": -0.5, "RPBE": -0.26, "range": "0.42 eV, 87% of their mean size (0.19 eV without RPBE)", "signs": "agree"}, "clean": {"rev-vdW-DF2": -0.25, "r²SCAN+rVV10": -0.32, "optB88-vdW": -0.21, "RPBE": 0.02}}, "rates": {"about": "By transition-state theory, at kT/h over the highest in free energy of the top and the two sides, with no tunnelling, diffusion or count of equivalent paths. Where two fragments meet, a constant is per site, and is to be multiplied by both coverages. The adsorbate's atoms vibrate harmonically on a rigid slab, with imaginary modes and those under 50 cm⁻¹ raised to that, which understates the entropy of what is loosely bound. They leave out the layer's own vibrations and the entropy of its arrangements.", "°C": [200, 300, 400], "forward": {"rev-vdW-DF2_zero_point_change_to_the_top_eV": -0.07, "rev-vdW-DF2_prefactor_over_the_top_at_300_°C_per_s": "1.6e+10", "log10_rate_constant_per_s": {"rev-vdW-DF2": [3.0, 4.1, 4.9], "r²SCAN+rVV10": [3.6, 4.6, 5.4], "optB88-vdW": [1.8, 3.2, 4.1], "RPBE": [0.1, 1.7, 2.9], "range": [3.5, 2.9, 2.5], "range_without_RPBE": [1.8, 1.4, 1.3]}}, "backward": {"rev-vdW-DF2_zero_point_change_to_the_top_eV": -0.17, "rev-vdW-DF2_prefactor_over_the_top_at_300_°C_per_s": "2.4e+13", "log10_rate_constant_per_s": {"rev-vdW-DF2": [1.7, 3.9, 5.4], "r²SCAN+rVV10": [0.3, 2.7, 4.4], "optB88-vdW": [0.5, 2.9, 4.5], "RPBE": [1.3, 3.5, 5.1], "range": [1.4, 1.2, 1.0], "range_without_RPBE": [1.4, 1.2, 1.0]}}, "from_the_gas": {"about": "Of an ideal gas that is trapped at every collision, and then either leaves or takes this step, on 15 sites a nm². It assumes a free way to where the path begins, which may be a ready hole in the layer, so the real chance may be orders of magnitude lower.", "collisions_per_site_and_s_at_10_Pa": [57000.0, 52000.0, 48000.0], "log10_chance_per_collision_if_the_way_in_is_free": {"rev-vdW-DF2": [-8.3, -7.2, -6.3], "r²SCAN+rVV10": [-7.9, -6.8, -6.0], "optB88-vdW": [-9.2, -7.9, -6.9], "RPBE": [-12.2, -10.3, -9.0], "range": [4.3, 3.5, 3.0], "range_without_RPBE": [1.3, 1.1, 0.9]}}}, "in_rev-vdW-DF2": {"apart": {"H2*": "it lies clear of the slab", "H*": "H to 2 Al and 1 Ti"}, "along_the_path": {"before": {"eV_against_the_top_on_the_structures_mesh": -0.07, "parting_H1–H2_Å": 0.81, "bonded": "H to 1 Al"}, "top": {"eV_against_the_top_on_the_structures_mesh": 0.0, "parting_H1–H2_Å": 1.04, "bonded": "H to 1 Al"}, "after": {"eV_against_the_top_on_the_structures_mesh": -1.11, "parting_H1–H2_Å": 2.17, "bonded": "H to 2 Al and 1 Ti (×2)"}}, "at_the_top": {"bonds_to_the_slab_Å": {"H2–Al(s)": [1.78]}, "bader_charge_e": -0.65, "bader_charges_e": {"H1": -0.25, "H2": -0.4}, "work_function_eV": {"the_layer_alone": 5.42, "with_it": 5.33}, "wavenumbers_cm-1": "722i 354 614 674 787 1242", "to_the_nearest_spectators_Å": ["H2–Cl(l) 2.64", "H2–Cl(l) 2.88", "H1–Cl(l) 3.05"], "structure_Å": "H1 0.00 0.00 -1.39; H2 0.12 -1.01 -1.19; Al(s) -0.11 -2.37 -2.30; Cl(l) 2.55 -0.69 -0.20; Cl(l) -2.52 -0.98 -0.04; Cl(l) -0.06 0.35 1.64"}}, "notes": ["On the clean face, the reactants are still whole on both sides of the saddle, so it only changes how they're bound. "], "doubts": ["Some of these results are doubtful; see the notes after them."], "notes_on_the_results": {"doubts": ["H2*, with the layer, moves an atom of the slab by about 1.67 Å, so it doesn't simply lie on the face as that was cut.", "In rev-vdW-DF2 1 of 5 starts of H2* didn't stay as they were. The lowest of those moved an atom of the surface by 2.7 Å, 0.44 eV below the given state, which may be short-lived.", "H*, with the layer, moves an atom of the slab by about 2.02 Å, so it doesn't simply lie on the face as that was cut.", "In rev-vdW-DF2 1 of 5 starts of H* didn't stay as they were. The lowest of those moved an atom of the surface by 2.5 Å, 0.20 eV below the given state, which may be short-lived.", "The top, with the layer, moves an atom of the slab by about 1.8 Å, so it doesn't simply lie on the face as that was cut."]}, "run_times": ["a search for a fragment's layers with the learned potential PET-MAD (108 atoms): 3,457 s on 16 vCPUs (AMD EPYC).", "anneals by molecular dynamics, and relaxations with a learned potential, and not DFT (100 atoms): 93 s on one shared H100.", "relaxations with a learned potential, and not DFT (100 atoms): 4 s on one shared H100.", "rev-vdW-DF2 relaxation of a slab in our DFT code, 4 runs (100 atoms): 70 to 140 s each on 16 vCPUs (AMD EPYC).", "rev-vdW-DF2 single point on a slab in our DFT code, with a search for lower electronic states, 3 runs (100 to 102 atoms): 68 to 270 s each on 16 vCPUs (AMD EPYC, Intel Xeon).", "a search for a fragment's poses with the learned potential PET-MAD (86 atoms): 191 s on 16 vCPUs (Intel Xeon).", "a search for a step's saddles with the learned potential PET-MAD, 3 runs (86 to 102 atoms): 923 to 2,488 s each on 16 vCPUs (AMD EPYC, Intel Xeon).", "a search for a fragment's poses among spectators with the learned potential PET-MAD (102 atoms): 2,158 s on 16 vCPUs (Intel Xeon).", "rev-vdW-DF2 search for a saddle and its ends in our DFT code, with the learned potential PET-MAD choosing the steps, 2 runs (102 atoms): 405 to 1,254 s each on 16 vCPUs (AMD EPYC, Intel Xeon).", "r²SCAN+rVV10 single point on a slab in our DFT code, with a search for lower electronic states, 2 runs (100 to 102 atoms): 121 to 136 s each on 16 vCPUs (AMD EPYC).", "optB88-vdW single point on a slab in our DFT code, with a search for lower electronic states, 2 runs (100 to 102 atoms): 53 to 80 s each on 16 vCPUs (AMD EPYC, Intel Xeon).", "RPBE single point on a slab in our DFT code, with a search for lower electronic states, 2 runs (100 to 102 atoms): 30 to 69 s each on 16 vCPUs (AMD EPYC, Intel Xeon).", "rev-vdW-DF2 relaxation of a held top in our DFT code, with the learned potential PET-MAD choosing the steps (102 atoms): 229 s on 16 vCPUs (Intel Xeon).", "rev-vdW-DF2 force constants of an adsorbate by finite differences in our DFT code (102 atoms): 131 s on 16 vCPUs (AMD EPYC)."]}